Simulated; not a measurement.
{"formula": "Li2PtH6", "space_group": "Fm-3m", "property": "Bader charges", "method": {"name": "r²SCAN, with Bader's analysis of the density", "program": "our DFT code", "known_error": "In our tests on over 100 crystals, our DFT code's and VASP's mean charges of an element differed by 0.01 e in the median, and by about 0.3 e at most, in perchlorates, where our DFT code's match a calculation with all the electrons."}, "notes": ["A Bader charge is not an oxidation state: in a salt it's usually smaller, and in an alloy it also counts how the atoms share the space.", "Our own script averages the atoms' charges, and gives any maximum of the density on a bond between two like atoms of a non-metal or metalloid to those atoms.", "The values leave out spin–orbit coupling.", "The remaining notes are on the crystal's structure and ground state.", "The gap in r²SCAN is typically 20 to 30% too narrow, by our tests."], "structure": {"cell": {"a": 6.692}, "sites": [["Li", "8c", 0.25, 0.25, 0.25], ["Pt", "4a", 0, 0, 0], ["H", "24e", 0.2436, 0, 0]], "relaxed_in": "r²SCAN", "starting_structure": "a calculated one from the Materials Project"}, "values": {"mean_charges_e": {"Li": 0.91, "Pt": -0.17, "H": -0.28}, "mean_basin_volumes_Å3": {"Li": 3.8, "Pt": 21.6, "H": 7.6}}, "ground_state": {"method": "r²SCAN", "program": "our DFT code", "energy_above_hull_meV_per_atom": 0, "magnetic_order": "none"}, "run_times": {"this_property": ["Our DFT code, r²SCAN single point with Bader charges (9 atoms, 8×8×8 k-mesh): 6 s on 4 vCPUs (AMD EPYC)."]}}